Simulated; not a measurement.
{"formula": "Cs4Re6(CN)4S9", "space_group": "P-1", "property": "surface energy and band edges", "of": {"face": "(1 0 0)", "termination": "2 N, with 2 Cs at 0.56 Å beneath it as cut"}, "method": {"name": "r²SCAN+rVV10 on a slab, with HSE06 for the band edges that are marked so", "program": "dft", "known_error": "In our tests on ten faces, ionisation energies were on average 0.4 eV off in HSE06 and 0.8 in r²SCAN, and up to 1.1 and 1.7 too low (MgO), and seven faces' affinities 0.3 and 0.4 eV off on average, and up to 0.9 and 1.2; the surface energy is untested."}, "notes": ["The cut breaks 5.5 Cs–N (3.01 to 3.77 Å), 5.5 Cs–S (3.57 to 3.80 Å) and 1.4 Cs–C (3.67 Å) bonds per nm², for the two new faces together.", "The slab is bare and stoichiometric. A learned potential (PET-OMat) chose its cut and starting positions, from which r²SCAN+rVV10 relaxed it, with its middle held. A reconstruction may have been missed.", "The values leave out spin–orbit coupling.", "The remaining notes are on the crystal's structure and ground state.", "The gap in r²SCAN+rVV10 is typically 20 to 30% too narrow, by our tests."], "structure": {"cell": {"a": 9.886, "b": 9.976, "c": 15.073, "alpha": 102.6, "beta": 107.82, "gamma": 101.45}, "sites": [["Cs", "2i", 0.0956, 0.2924, 0.098], ["Cs", "2i", 0.0998, 0.8199, 0.5906], ["Cs", "2i", 0.2622, 0.3963, 0.8046], ["Cs", "2i", 0.2755, 0.8343, 0.2591], ["Re", "2i", 0.3291, 0.5139, 0.4153], ["Re", "2i", 0.3304, 0.0493, 0.9471], ["Re", "2i", 0.3899, 0.3627, 0.5341], ["Re", "2i", 0.3877, 0.8297, 0], ["Re", "2i", 0.4911, 0.642, 0.5987], ["Re", "2i", 0.4911, 0.915, 0.8751], ["C", "2i", 0.1377, 0.5333, 0.3185], ["C", "2i", 0.1391, 0.1062, 0.8841], ["C", "2i", 0.2581, 0.2125, 0.5733], ["C", "2i", 0.2622, 0.64, 0.0071], ["N", "2i", 0.0364, 0.1429, 0.848], ["N", "2i", 0.0357, 0.5476, 0.2613], ["N", "2i", 0.1766, 0.1368, 0.5953], ["N", "2i", 0.1935, 0.5367, 0.0148], ["S", "2i", 0.2292, 0.5134, 0.5429], ["S", "2i", 0.2292, 0.8076, 0.8371], ["S", "2i", 0.246, 0.2549, 0.3614], ["S", "2i", 0.2441, 0.968, 0.0639], ["S", "2i", 0.4386, 0.128, 0.8381], ["S", "2i", 0.4359, 0.7709, 0.4802], ["S", "2i", 0.4539, 0.2823, 0.0664], ["S", "2i", 0.4509, 0.5094, 0.2982], ["S", "2i", 0.4712, 0.8436, 0.7082]], "relaxed_in": "r²SCAN+rVV10", "starting_structure": "a calculated one from the Materials Project", "slab": {"atoms": 162, "thickness_A": 27.1, "surface_cell": {"a": 9.98, "b": 15.07, "gamma": 102.6}}}, "values": {"surface_energy_J_per_m2": 0.18, "ionisation_energy_eV": 4.49, "electron_affinity_eV": 2.84, "ionisation_energy_hse06_eV": 4.79, "electron_affinity_hse06_eV": 2.59, "gap_at_face_eV": 1.65, "tensile_surface_stress_averaged_over_directions_N_per_m": 0.1, "outer_atoms_move_out_from_slab_middle_A": {"N": -0.03}}, "ground_state": {"method": "r²SCAN+rVV10", "program": "dft", "energy_above_hull_meV_per_atom": 0, "magnetic_order": "none"}, "run_times": {"this_property": ["The learned potential PET-OMat, first guess at the structure, which DFT may not use (54 atoms): 21 s on 4 vCPUs (AMD EPYC).", "The learned potential PET-OMat, screening and relaxations of candidate slabs, 4 runs: from 6.9 min (at most 128 atoms, 1 face) to 31 min (at most 128 atoms, 13 faces) on 16 vCPUs (AMD EPYC), summing to 63 min.", "r²SCAN+rVV10 relaxation in a fixed cell, 8 runs (4 k-points, cell with vacuum): from 2.0 min (108 atoms, 6 steps) to 5.1 min (108 atoms, 15 steps) on 16 vCPUs (AMD EPYC), summing to 25 min.", "r²SCAN+rVV10 single point, 14 runs: from 18 s (54 atoms, 18 k-points) to 2.8 min (162 atoms, 4 k-points, cell with vacuum) on 16 vCPUs (AMD EPYC), summing to 18 min.", "r²SCAN+rVV10 single point with band energies, 6 runs: from 14 s (54 atoms, 8 k-points, bands at 1 k-point) to 6.2 min (162 atoms, 4 k-points, bands at 14 k-points, cell with vacuum) on 16 vCPUs (AMD EPYC), summing to 23 min.", "HSE06 single point with band energies (54 atoms, 4 k-points, bands at 1 k-point): 52 s on 32 vCPUs (AMD EPYC).", "HSE06 single point, 3 runs (108 atoms, cell with vacuum): from 2.6 min (1 k-point) to 8.9 min (2 k-points) on 16 vCPUs, summing to 15 min.", "Together these used 39 vCPU-hours.", "These runs were for 4 cuts of its faces together."]}}